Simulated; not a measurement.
{"title": "The residual resistivity of amorphous Mo54Si36O10", "composition, at.%": {"Mo": 54.3, "Si": 35.7, "O": 10.0}, "series": ["The residual resistivity of amorphous Mo–Si–O with Mo:Si about 3:2", "The residual resistivity of amorphous Mo–Si–O with about 10 at.% O"], "method": "The Kubo–Greenwood formula, summed by our own script on the levels and velocities of plane-wave PAW DFT in VASP 6.6.1, in r²SCAN, PBEsol and LDA, all on structures that PBEsol relaxed at 520 eV on 2×2×2 k-points. Each method has one self-consistent run on each cell, on 8 other inequivalent k-points, at 400 eV, with a Gaussian smearing of 0.1 eV and the PBE PAW datasets O, Si and Mo. The runs have no spin, and no moments were tried. A periodic cell conducts perfectly by itself, so each one's conductivity, as a mean over directions, was summed with an added scattering rate η of 0.1 to 0.5 eV (a Lorentzian's half width), and fitted to 1/(ρ + aη) + cη. The result is the cells' mean ρ, and the extrapolation is our own. The atoms are at rest, so it leaves out phonons, as well as grain boundaries, surfaces, spin–orbit coupling and localisation beyond the cell.", "structures found by": "Three glasses of 140 atoms in a cube were quenched on the learned potential PET-MAD-XS, which has no spin, with every mass set to 40 u. Each random packing was held at 4200 K for 4 ps, cooled to 1260 K at a fixed volume, in 20 ps, and then further at zero pressure. The learned potential PET-MAD relaxed its atoms, and PBEsol then relaxed those and its volume. That is a far faster quench than any real one, and a deposited film may be less dense, differently ordered, partly crystalline or of several phases.", "our tests": "We haven't tested the size of the glass's cell, or the speed of its quench.", "lab check": "This method missed its lab check on glasses. r²SCAN (or PBEsol, for one with moments) was off by a factor of 1.5 on average, where our limit for passing is 1.35, against the measured resistivities of 14 amorphous alloys of transition metals with Si, Al or N. It was too low for 12 of them, and sevenfold too low for the richest in Si. It also put two of Ti with Si in the wrong order, among three pairs that differ only in composition. All were of two elements, only one had N, and none had Cu, Ru, Rh, Ir, B, C, O or two transition metals.", "results": {"r²SCAN": {"the residual resistivity, in µΩ·cm": 198, "the same from each cell alone, µΩ·cm": [217, 187, 192], "the same from η of 0.2 to 0.6 eV, µΩ·cm": 196, "states at the Fermi level, per eV and atom": 0.53}, "PBEsol": {"the residual resistivity, in µΩ·cm": 188, "the same from each cell alone, µΩ·cm": [204, 179, 182], "the same from η of 0.2 to 0.6 eV, µΩ·cm": 186, "states at the Fermi level, per eV and atom": 0.57}, "LDA": {"the residual resistivity, in µΩ·cm": 187, "the same from each cell alone, µΩ·cm": [203, 178, 181], "the same from η of 0.2 to 0.6 eV, µΩ·cm": 185, "states at the Fermi level, per eV and atom": 0.57}}, "the methods' range, as % of their mean": 6, "each element's rough share of the states at the Fermi level within the atoms' spheres, in r²SCAN, %": {"Mo": 94, "Si": 4, "O": 2}, "the relaxed cells, in PBEsol": {"density, g/cm³": 7.52, "shortest and typical distance from an atom of the first element to the nearest of the second, Å": {"O–O": [2.39, 2.48], "O–Si": [1.59, 1.81], "O–Mo": [1.93, 2.04], "Si–Si": [2.33, 2.53], "Si–Mo": [2.36, 2.47], "Mo–Mo": [2.42, 2.62]}}, "the first cell": {"vectors, Å": [[12.536, 0.0, 0.0], [0.0, 12.536, 0.0], [0.0, 0.0, 12.536]], "atoms, Å": [["O", 1.14, 2.29, 12.4], ["O", 10.6, 11.35, 10.94], ["O", 6.21, 5.86, 4.46], ["O", 4.82, 7.78, 2.63], ["O", 9.19, 0.33, 9.4], ["O", 10.3, 12.17, 7.33], ["O", 4.06, 7.5, 4.97], ["O", 11.81, 0.73, 11.89], ["O", 0.59, 11.2, 11.04], ["O", 5.05, 3.26, 4.0], ["O", 8.04, 2.36, 10.07], ["O", 4.94, 5.25, 1.83], ["O", 4.05, 7.38, 0.3], ["O", 10.03, 6.48, 6.3], ["Si", 10.71, 9.11, 7.41], ["Si", 5.29, 0.34, 7.93], ["Si", 1.5, 3.53, 3.94], ["Si", 4.96, 1.3, 11.96], ["Si", 11.63, 1.39, 2.66], ["Si", 3.13, 6.42, 11.73], ["Si", 5.97, 5.94, 11.27], ["Si", 6.45, 10.01, 2.75], ["Si", 2.53, 5.21, 7.49], ["Si", 11.89, 2.66, 6.95], ["Si", 1.08, 10.06, 2.97], ["Si", 1.66, 0.25, 9.15], ["Si", 9.28, 2.36, 12.52], ["Si", 11.38, 8.77, 0.81], ["Si", 0.76, 10.28, 12.49], ["Si", 7.54, 10.15, 10.01], ["Si", 5.02, 3.58, 10.58], ["Si", 7.59, 3.56, 1.43], ["Si", 3.82, 1.29, 1.56], ["Si", 10.59, 5.81, 9.37], ["Si", 4.41, 11.68, 6.01], ["Si", 11.93, 12.29, 10.55], ["Si", 9.3, 3.75, 4.64], ["Si", 3.85, 8.45, 9.27], ["Si", 9.36, 12.15, 0.95], ["Si", 6.54, 7.74, 6.6], ["Si", 1.06, 0.04, 3.0], ["Si", 9.88, 12.47, 3.37], ["Si", 10.7, 3.79, 1.31], ["Si", 10.27, 9.53, 5.07], ["Si", 9.11, 5.53, 0.18], ["Si", 1.24, 7.85, 1.73], ["Si", 2.43, 3.93, 10.01], ["Si", 6.43, 5.09, 8.35], ["Si", 0.05, 5.56, 11.19], ["Si", 1.72, 5.12, 0.77], ["Si", 4.23, 3.29, 8.06], ["Si", 8.3, 5.95, 10.34], ["Si", 3.45, 11.65, 11.44], ["Si", 9.18, 8.41, 9.54], ["Si", 12.14, 2.35, 11.88], ["Si", 11.05, 2.63, 9.24], ["Si", 1.36, 8.17, 7.75], ["Si", 7.88, 1.45, 4.94], ["Si", 0.04, 10.46, 8.3], ["Si", 0.79, 11.8, 6.44], ["Si", 8.05, 0.73, 10.62], ["Si", 9.31, 7.77, 3.64], ["Si", 0.56, 7.0, 5.34], ["Si", 5.39, 5.24, 5.97], ["Mo", 9.1, 5.35, 2.68], ["Mo", 6.78, 11.76, 5.81], ["Mo", 11.57, 3.73, 3.58], ["Mo", 0.18, 9.44, 5.86], ["Mo", 8.54, 6.42, 7.83], ["Mo", 7.48, 3.73, 6.51], ["Mo", 4.85, 11.96, 3.52], ["Mo", 6.97, 3.98, 4.01], ["Mo", 8.84, 7.88, 1.25], ["Mo", 5.77, 8.51, 0.89], ["Mo", 3.54, 3.97, 2.76], ["Mo", 11.84, 11.46, 4.35], ["Mo", 7.49, 3.8, 11.42], ["Mo", 7.53, 8.01, 11.57], ["Mo", 10.92, 6.03, 4.47], ["Mo", 0.69, 1.46, 5.11], ["Mo", 3.13, 9.27, 0.03], ["Mo", 7.54, 12.17, 2.84], ["Mo", 0.56, 4.59, 5.95], ["Mo", 2.39, 11.27, 4.63], ["Mo", 11.96, 0.46, 8.2], ["Mo", 7.68, 12.0, 8.26], ["Mo", 3.79, 9.63, 2.64], ["Mo", 5.21, 9.67, 11.01], ["Mo", 10.54, 1.6, 5.14], ["Mo", 5.88, 12.1, 10.44], ["Mo", 4.89, 9.39, 5.2], ["Mo", 1.63, 2.55, 7.95], ["Mo", 11.75, 6.82, 7.46], ["Mo", 3.59, 11.24, 8.92], ["Mo", 8.23, 9.45, 7.4], ["Mo", 0.86, 7.78, 11.81], ["Mo", 4.04, 7.36, 7.05], ["Mo", 9.45, 10.11, 2.57], ["Mo", 11.76, 8.3, 9.62], ["Mo", 7.28, 1.04, 0.41], ["Mo", 11.72, 11.32, 1.66], ["Mo", 6.49, 2.33, 8.72], ["Mo", 3.23, 1.26, 4.03], ["Mo", 8.78, 3.88, 8.95], ["Mo", 1.76, 9.71, 9.94], ["Mo", 5.43, 1.84, 5.76], ["Mo", 3.32, 6.49, 2.24], ["Mo", 7.46, 10.6, 0.22], ["Mo", 6.04, 1.84, 2.78], ["Mo", 2.85, 0.7, 6.91], ["Mo", 2.51, 11.47, 1.4], ["Mo", 5.29, 3.6, 0.65], ["Mo", 2.32, 8.38, 4.44], ["Mo", 2.77, 9.91, 6.94], ["Mo", 11.72, 6.09, 1.23], ["Mo", 9.11, 2.18, 2.62], ["Mo", 9.38, 1.58, 7.49], ["Mo", 4.26, 5.77, 9.48], ["Mo", 1.43, 2.14, 1.92], ["Mo", 3.2, 3.27, 5.77], ["Mo", 11.82, 8.41, 3.29], ["Mo", 9.2, 11.74, 5.63], ["Mo", 5.61, 10.06, 7.94], ["Mo", 8.19, 6.18, 5.23], ["Mo", 6.8, 5.89, 1.07], ["Mo", 10.27, 4.46, 6.78], ["Mo", 0.22, 4.58, 8.74], ["Mo", 10.65, 4.07, 11.26], ["Mo", 0.96, 5.84, 3.15], ["Mo", 3.06, 3.07, 12.26], ["Mo", 6.78, 7.44, 3.21], ["Mo", 9.62, 9.92, 11.88], ["Mo", 5.18, 11.53, 0.88], ["Mo", 3.72, 1.44, 9.75], ["Mo", 10.05, 10.94, 9.02], ["Mo", 1.78, 6.66, 9.54], ["Mo", 6.43, 7.68, 9.16], ["Mo", 7.68, 9.34, 4.87], ["Mo", 2.95, 5.74, 5.04], ["Mo", 10.43, 7.22, 11.48]]}, "run_times": ["melting and quenching, on the learned potential PET-MAD-XS, 3 runs (140 atoms): 849 to 1,289 s each on 4 vCPUs (AMD EPYC, Intel Xeon).", "relaxations with the learned potential PET-MAD, and not DFT, 3 runs (140 atoms): 36 to 45 s each on 4 vCPUs (AMD EPYC).", "PBEsol relaxation, in VASP, 6 runs (140 atoms): 587 to 2,227 s each on 32 vCPUs (AMD EPYC, Intel Xeon).", "r²SCAN single point with optical matrix elements, in VASP, 3 runs (140 atoms): 794 to 2,893 s each on 32 vCPUs (AMD EPYC, Intel Xeon).", "PBEsol single point with optical matrix elements, in VASP, 3 runs (140 atoms): 584 to 1,050 s each on 32 vCPUs (AMD EPYC).", "LDA single point with optical matrix elements, in VASP, 3 runs (140 atoms): 548 to 1,088 s each on 32 vCPUs (AMD EPYC)."]}